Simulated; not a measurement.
{"formula": "Sr2YAg5S6", "space_group": "C2/m", "property": "point defect", "of": {"defect": "S vacancy", "site": ["S", "4i", 0.1579, 0, 0.1135]}, "method": {"name": "DD-RSH-CAM supercell at one k-point, with the atoms held where r²SCAN left them after a search in PBEsol, and corrected for its size", "program": "VASP 6.6.1, with our DFT code for the band gap and the permittivities, and pydefect 0.10.1 for the correction", "known_error": "Seven anion vacancies' levels were 0.2 eV from measured ones on average."}, "notes": ["Only the nearest neighbours are listed, so longer bonds may be left out.", "The remaining notes are on the crystal's structure and ground state.", "r²SCAN puts Cu's and Ag's filled d levels too high, so such a compound's gap is typically 0.6 to 1.1 eV too narrow, and can close."], "values": {"host_band_gap_eV": 2.76, "stable_charges": [2, 0, -1], "transition_levels": [{"charges": "+2/0", "above_valence_band_eV": 0.92, "below_conduction_band_eV": 1.83}, {"charges": "0/-1", "above_valence_band_eV": 2.63, "below_conduction_band_eV": 0.13}]}, "structure": {"cell": {"a": 13.724, "b": 4.048, "c": 11.226, "beta": 96.6}, "sites": [["Ag", "2a", 0, 0, 0], ["Ag", "4i", 0.0122, 0, 0.2509], ["Ag", "4i", 0.3479, 0, 0.0415], ["Sr", "4i", 0.2568, 0, 0.6953], ["Y", "2d", 0, 0.5, 0.5], ["S", "4i", 0.1289, 0, 0.4504], ["S", "4i", 0.1579, 0, 0.1135], ["S", "4i", 0.3998, 0, 0.271]], "relaxed_in": "r²SCAN", "starting_structure": "a calculated one, made by putting other elements into a structure from the Materials Project or the Crystallography Open Database and relaxing it with the learned potential PET-OMat"}, "ground_state": {"method": "r²SCAN", "program": "our DFT code", "energy_above_hull_meV_per_atom": 0, "magnetic_order": "none"}, "notes_on_the_results": {"notes": ["Charges from +2 to −2 were calculated, in a supercell of 70 atoms whose images lie 11.2 Å apart. There, at one mean-value k-point, away from Γ, VASP relaxed 15 defect structures with PBEsol, and then, with r²SCAN, the best at each charge that the defect held. A relaxation stops, often at its first step in the second functional, once it is predicted to gain under 4 meV more in the first or 8 meV in the second, and that gain is counted. One that runs out of steps may have up to 50 meV left. The size correction (after Kumagai and Oba) uses a static permittivity of 13.9 to 15.1 by axis. Of three sites it is on the one that is lowest at a charge of +2, by 0.04 and 0.91 eV in PBEsol. Its other charges were started only there, and on another site its levels may differ.", "VASP then ran DD-RSH-CAM on five of the defect's structures and on the perfect cell, with the atoms held. Those are the states that were stable in r²SCAN or might become so, and the hybrid hasn't tested any other charge. The valence-band top is the perfect cell's highest level, moved by r²SCAN's step from its k-point to the true top, and the gap of 2.8 eV is DD-RSH-CAM's by our DFT code. DD-RSH-CAM's share of exact exchange falls from 100% at short range to 16% at long range, which is the inverse of the crystal's electronic permittivity, and is half way between at 0.4 Å.", "As the Fermi level rises through the gap, the defect's charge goes from +2 to 0, then −1. (+2/0) lies 0.92 eV above the valence-band top and 1.83 eV below the conduction-band bottom. It takes more than one electron at once (negative U), and there the charge +1 lies 0.16 eV higher. (0/−1) lies 2.63 eV above the valence-band top and 0.13 eV below the conduction-band bottom.", "Counting from the valence-band top, the study from r²SCAN's energies, in HSE06's gap of 2.3 eV, has (+2/0) at 0.53 eV; (0/−1) at 2.28 eV. That puts (+2/0) 1.76 eV and (0/−1) 0.01 eV below HSE06's conduction-band bottom.", "At a charge of +2, one Ag atom nearby moves 2.1 Å, and then has 3 S at 2.51 to 3.04 Å and 5 Ag at 2.74 to 2.89 Å. At a charge of 0, one Ag atom nearby moves 1.1 Å towards the site, and then has 2 S at 2.57 to 3.13 Å and 4 Ag at 2.70 to 3.00 Å, while 2 other Ag atoms move 0.7 to 1.1 Å towards the site. At a charge of −1, with one unpaired electron and 54% of the atoms' spin on five Ag, one Ag atom nearby moves 1.2 Å towards the site, and then has 1 S at 2.58 Å and 4 Ag at 2.72 to 2.97 Å, while one other Ag atom moves 1.2 Å towards the site."]}, "run_times": {"this_property": ["Our DFT code, r²SCAN DFPT permittivity and Born charges with their ground state (14 atoms, 60 k-points, further k-points of its own for the field's response): 40 s on 16 vCPUs (AMD EPYC).", "Our DFT code, RPA@r²SCAN dielectric matrix at one q-point with its ground state (14 atoms, 3 k-points, 1,292 empty bands, 150 eV screening cutoff): 41 s on 16 vCPUs (Intel Xeon).", "Our DFT code, DD-RSH-CAM single point (14 atoms, 36 k-points): 2.1 min on 16 vCPUs (Intel Xeon).", "Our DFT code, DD-RSH-CAM's screened stand-in single point with band energies (14 atoms, 36 k-points, bands at 2 k-points): 2.7 min on 16 vCPUs (Intel Xeon).", "Our DFT code, r²SCAN single point (14 atoms, 36 k-points): 16 s on 4 vCPUs (Intel Xeon Platinum 8488C).", "Our DFT code, HSE06 single point with band energies (14 atoms, 36 k-points, bands at 2 k-points): 69 s on 16 vCPUs (AMD EPYC).", "Our DFT code, r²SCAN single point with band energies (14 atoms, 96 k-points, bands at 4 k-points): 42 s on 4 vCPUs (Intel Xeon).", "Our DFT code, r²SCAN DFPT Γ-point phonons, permittivity and Born charges with their ground state (14 atoms, 60 k-points, further k-points of its own for the field's response): 82 s on 16 vCPUs (AMD EPYC).", "pydefect, finite-size charge corrections, 20 runs: 2 to 3 s each on 4 vCPUs (AMD EPYC), summing to 49 s.", "Its runs, timed or not, include those on the perfect crystal, and the semilocal search for the defect's structures."]}}